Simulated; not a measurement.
{"formula": "AlN", "space_group": "P4_2/mnm", "property": "point defect", "of": {"defect": "interstitial N"}, "method": {"name": "HSE06 supercell at one k-point, with the atoms held where r²SCAN left them after a search in PBEsol, and corrected for its size", "program": "VASP 6.6.1, with our DFT code for the band gap and the permittivities, and pydefect 0.10.1 for the correction"}, "notes": ["Charges from +3 to −3 were calculated, in a supercell of 64 atoms whose images lie 9.7 Å apart. There, at one mean-value k-point, away from Γ, VASP relaxed 28 defect structures with PBEsol, and then, with r²SCAN, the best at each charge that the defect held. A relaxation stops, often at its first step in the second functional, once it is predicted to gain under 4 meV more in the first or 8 meV in the second, and that gain is counted. One that runs out of steps may have up to 50 meV left. The size correction (after Kumagai and Oba) uses a static permittivity of 6.9 to 8.3 by axis.", "VASP then ran HSE06 on six of the defect's structures and on the perfect cell, with the atoms held. Those are the states that were stable in r²SCAN or might become so, and the hybrid hasn't tested any other charge. The valence-band top is the perfect cell's highest level, moved by r²SCAN's step from its k-point to the true top, and the gap of 5.2 eV is HSE06's by our DFT code.", "Each charge's spin was chosen at a k-point that splits degenerate levels, and in PBEsol unless another came close there, so a higher one may be the true one. Only the nearest neighbours are listed, so longer bonds may be left out.", "The remaining notes are on the crystal's structure and ground state.", "The gap in r²SCAN is typically 20 to 30% too narrow, by our tests."], "caution": "Some of these results are doubtful; see the notes after them.", "structure": {"cell": {"a": 5.286, "c": 3.1}, "sites": [["Al", "4f", 0.1768, 0.1768, 0], ["N", "4g", 0.1848, 0.8152, 0]], "relaxed_in": "r²SCAN", "starting_structure": "a calculated one from the Open Quantum Materials Database"}, "values": {"host_band_gap_eV": 5.2, "stable_charges": [2, 1, 0, -1, -3], "transition_levels": [{"charges": "+2/+1", "above_valence_band_eV": 0.3, "below_conduction_band_eV": 4.91}, {"charges": "+1/0", "above_valence_band_eV": 1.55, "below_conduction_band_eV": 3.66}, {"charges": "0/-1", "above_valence_band_eV": 2.23, "below_conduction_band_eV": 2.97}, {"charges": "-1/-3", "above_valence_band_eV": 4.72, "below_conduction_band_eV": 0.49}]}, "ground_state": {"method": "r²SCAN", "program": "our DFT code", "energy_above_hull_meV_per_atom": 33, "magnetic_order": "none"}, "notes_on_the_results": {"notes": ["As the Fermi level rises through the gap, the defect's charge goes from +2 to +1, then 0, then −1, then −3. (+2/+1) lies 0.30 eV above the valence-band top and 4.91 eV below the conduction-band bottom. (+1/0) lies 1.55 eV above the valence-band top and 3.66 eV below the conduction-band bottom. (0/−1) lies 2.23 eV above the valence-band top and 2.97 eV below the conduction-band bottom. (−1/−3) lies 4.72 eV above the valence-band top and 0.49 eV below the conduction-band bottom. It takes more than one electron at once (negative U), and there the charge −2 lies 0.78 eV higher.", "Counting from the valence-band top, the study from r²SCAN's energies, in the same gap, has (+2/+1) at 0.37 eV; (+1/0) at 1.68 eV; (0/−1) at 2.30 eV; (−1/−3) at 4.76 eV.", "At a charge of −3, it has 4 Al at 1.85 Å. At a charge of −1, it has 1 N at 1.62 Å and 3 Al at 1.83 to 1.92 Å, and one N atom has moved 0.8 Å away from it. At a charge of 0, with one unpaired electron and 82% of the atoms' spin on two N, it has 1 N at 1.45 Å, and one N atom has moved 0.7 Å away from it. At a charge of +1, with two unpaired electrons and 81% of the atoms' spin on two N, it has 1 N at 1.33 Å. At a charge of +2, with one unpaired electron and 80% of the atoms' spin on two N, it has 1 N at 1.23 Å.", "At a charge of +1, HSE06 leaves a force of 1.8 eV/Å, net of any in the perfect cell, on an atom, so that state might gain up to some tenths of an eV by relaxing.", "That near the valence-band top, and at so high a charge, (+2/+1) may not lie in the gap at all, given the error of the correction for the cell's size.", "HSE06 often makes so wide a gap too narrow, by a few tenths of an eV or, in the widest, by over 2 eV, so levels may lie further from one edge or both than is given, and one just inside the true gap may be missed.", "The remaining notes are on the crystal's structure and ground state.", "The crystal lies 33 meV per atom above another structure of this formula, a measured one (COD 9008860) in space group P6_3mc."], "on_the_method": {"known_error": "This sort of defect wasn't checked systematically, but donors' levels deeper than 0.1 eV were 0.3 eV from measured ones on average, and anion vacancies' 0.5 eV."}}, "run_times": {"this_property": ["Our DFT code, r²SCAN single point (8 atoms, 90 k-points): 4 s on 4 vCPUs (AMD EPYC).", "Our DFT code, HSE06 single point with band energies (8 atoms, 54 k-points, bands at 1 k-point): 7 s on 16 vCPUs (AMD EPYC).", "Our DFT code, r²SCAN single point with band energies (8 atoms, 250 k-points, bands at 4 k-points): 5 s on 4 vCPUs (AMD EPYC).", "Our DFT code, r²SCAN DFPT Γ-point phonons, permittivity and Born charges with their ground state (8 atoms, 90 k-points, further k-points of its own for the field's response): 16 s on 4 vCPUs (AMD EPYC).", "pydefect, finite-size charge corrections, 37 runs: 1 to 3 s each on 4 vCPUs (AMD EPYC), summing to 80 s.", "Its runs, timed or not, include those on the perfect crystal, and the semilocal search for the defect's structures."]}}